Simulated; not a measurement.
{"formula": "BaSi2", "space_group": "P-3m1", "property": "electron–phonon coupling and superconductivity", "method": {"name": "Harmonic phonons and their coupling to the electrons by linear response in r²SCAN, without spin–orbit coupling, and then the isotropic Eliashberg equations, with an assumed μ* of 0.13, the conventional value (arXiv:cond-mat/9604124), which we take at the phonons' root mean square energy", "program": "dft", "known_error": "In our tests on 39 superconductors it gave 0.3 to 5.5 times the measured transition temperature, and typically 1.3 times, on 20 its λ was typically 1.5 times the value inferred from experiment, and a few metals that hardly superconduct, or don't, got transitions of up to 12 K."}, "notes": ["The mesh of phonons stands for a supercell 12 Å wide. The electrons' smearing of 0.4 eV, with which the phonons were calculated, can hide a weak charge-density wave. For the sums over the Fermi surface, the phonons and their coupling were interpolated onto a much denser mesh.", "A transition temperature of zero means that none was found down to 0.1 K.", "Our own script gets the gap at 0 K, which is Δ and not 2Δ, from the isotropic transition by Mitrović's fit, the coherence length from that gap, and the penetration depth from λ and the plasma energy, as means over directions for a crystal without defects.", "The remaining notes are on the crystal's structure and ground state.", "The measured crystal that matches it was made under high pressure, and may be only metastable at normal pressure.", "A real form can lie above another if it is made at high pressure or temperature. DFT can also misrank two forms, as r²SCAN puts rutile above anatase, and hcp Co above bcc."], "caution": "Some of these results are doubtful; see the notes after them.", "values": {"electron_phonon_coupling_lambda": 0.35, "lambda_by_the_element_that_moves": {"Ba": 0.09, "Si": 0.26}, "three_lowest_branches_share_of_lambda_percent": 24, "most_strongly_coupled_share_of_the_zone_that_gives_half_of_lambda_percent": 34, "superconducting_temperature_K": 0.11, "superconducting_temperature_at_other_mu_star_K": {"0.10": 0.38, "0.16": 0}, "superconducting_temperature_anisotropic_K": 0.12, "superconducting_temperature_by_mcmillans_formula_K": 0.14, "superconducting_temperature_by_allen_and_dynes_formula_K": 0.14, "superconducting_gap_meV": 0.018, "london_penetration_depth_nm": 66, "coherence_length_nm": 5700, "sommerfeld_coefficient_with_phonon_enhancement_mJ_per_K2_per_mol_of_formula_units": 2.7, "states_of_both_spins_at_fermi_level_per_eV_per_atom": 0.28, "plasma_energy_eV": 3.5, "root_mean_square_fermi_speed_1e6_m_per_s": 0.64, "coupling_weighted_logarithmic_mean_phonon_energy_meV": 21, "coupling_weighted_root_mean_square_phonon_energy_meV": 27, "lambda_times_mean_square_phonon_energy_meV2": 250, "phonon_energy_below_which_half_of_lambda_lies_meV": 23, "highest_phonon_energy_meV": 50}, "measured": ["The measured superconducting critical temperature is 6.8 K, at the onset, from the electrical resistivity (Imai and Hirano, 1996).", "Measured: superconducting temperature 6.8 K (EuGe2 type, high-pressure-synthesised form)."], "structure": {"cell": {"a": 4.058, "c": 5.37}, "sites": [["Ba", "1a", 0, 0, 0], ["Si", "2d", "1/3", "2/3", 0.4365]], "relaxed_in": "r²SCAN", "starting_structure": "a measured one from the Crystallography Open Database"}, "ground_state": {"method": "r²SCAN", "program": "dft", "energy_above_hull_meV_per_atom": 31, "magnetic_order": "none"}, "notes_on_the_results": {"notes": ["The anisotropic transition temperature is from equations that let the gap vary over the Fermi surface, and follow the density of states away from the Fermi level. At a quarter of that temperature, the middle 90% of the states at the Fermi level have gaps of 0.015 to 0.020 meV, a spread of 29% of their mean. With a transition under 1 K, that spread is unsure, and isn't among the values.", "With an eighth of the points on the mesh for the Fermi surface, λ comes out within 1%, and the transition within 0.1 K. The full mesh's density of states is within 3% of the converged one. The phonons' own mesh wasn't refined. At q = (0.5, 0, 0) and q = (0.5, 0, 0.5) in the reciprocal axes of the cell that is given, where a distortion would double the primitive cell, the phonons are merely interpolated, so an instability there could be missed.", "The remaining notes are on the crystal's structure and ground state.", "The crystal lies 31 meV per atom above another structure of this formula, one from the Materials Project in space group Pnma."]}, "run_times": {"this_property": ["r²SCAN single point (3 atoms, 144 k-points): 4 s on 4 vCPUs (AMD EPYC).", "r²SCAN relaxation, 2 runs (3 atoms, 6 steps): 7 s (486 k-points) and 12 s (3,328 k-points) on 4 vCPUs (AMD EPYC).", "r²SCAN DFPT electron–phonon coupling with its ground state, Boltzmann resistivity and Eliashberg equations (3 atoms, 486 k-points, 18-point q-mesh, 9,216-point fine k- and q-mesh): 4.7 min on 16 vCPUs (AMD EPYC).", "Together these used 77 vCPU-minutes."]}}